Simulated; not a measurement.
{"formula": "CaBi2O4", "space_group": "C2/c", "property": "surface energy and band edges", "of": {"face": "(1 1 -1)", "termination": "O, with Bi at 0.67 Å, BiO at 1.34 Å, 2 O at 1.87 Å, O at 2.13 Å and Bi at 2.34 Å beneath it as cut"}, "method": {"name": "r²SCAN on a slab, with HSE06 for the band edges that are marked so", "program": "dft", "known_error": "In our tests on ten faces, ionisation energies were on average 0.4 eV off in HSE06 and 0.8 in r²SCAN, and up to 1.1 and 1.7 too low (MgO), and seven faces' affinities 0.3 and 0.4 eV off on average, and up to 0.9 and 1.2; the surface energy is untested."}, "notes": ["The band edges are the crystal's own, and leave out the face's states in the gap.", "The cut isn't flat, but goes round some atoms.", "The cut breaks 5.1 Ca–O (2.35 to 2.87 Å) and 1.7 Bi–O (2.28 Å) bonds per nm², for the two new faces together.", "The slab is bare and stoichiometric. A learned potential (PET-OMat) chose its cut and starting positions, from which r²SCAN relaxed it, with its middle held. A reconstruction may have been missed.", "The remaining notes are on the crystal's structure and ground state.", "With spin–orbit coupling a gap in r²SCAN is usually too narrow, so it needn't be nearer the real one than the gap without."], "caution": "The crystal's structure or ground state is in some doubt; see the notes after the results.", "values": {"surface_energy_J_per_m2": 0.37, "ionisation_energy_eV": 5.59, "electron_affinity_eV": 2.57, "ionisation_energy_hse06_eV": 6.04, "electron_affinity_hse06_eV": 2.38, "gap_at_face_eV": 2.89, "filled_surface_states_above_valence_top_eV": 0.13, "tensile_surface_stress_averaged_over_directions_N_per_m": 0.0, "outer_atoms_move_out_from_slab_middle_A": {"O": -0.17}}, "structure": {"cell": {"a": 16.814, "b": 11.64, "c": 12.342, "beta": 125.02}, "sites": [["Ca", "8f", 0.0469, 0.1007, 0.4188], ["Ca", "8f", 0.2066, 0.2129, 0.3365], ["Bi", "8f", 0.0624, 0.4065, 0.4395], ["Bi", "8f", 0.0844, 0.26, 0.9888], ["Bi", "8f", 0.1472, 0.0976, 0.7683], ["Bi", "8f", 0.1911, 0.4618, 0.7844], ["O", "8f", 0.004, 0.1069, 0.9242], ["O", "8f", 0.0597, 0.3657, 0.6054], ["O", "8f", 0.0644, 0.2834, 0.1392], ["O", "8f", 0.1019, 0.062, 0.2844], ["O", "8f", 0.1452, 0.2722, 0.4532], ["O", "8f", 0.1873, 0.0826, 0.6356], ["O", "8f", 0.2002, 0.4899, 0.6216], ["O", "8f", 0.2239, 0.1844, 0.1595]], "relaxed_in": "r²SCAN", "starting_structure": "a calculated one from the Materials Project", "slab": {"atoms": 168, "thickness_A": 25.2, "surface_cell": {"a": 10.22, "b": 11.74, "gamma": 100.9}}}, "ground_state": {"method": "r²SCAN", "program": "dft", "energy_above_hull_meV_per_atom": 0, "magnetic_order": "none"}, "notes_on_the_results": {"notes": ["The values leave out spin–orbit coupling, which takes the crystal's gap from 3.03 to 2.91 eV, and can move both band edges.", "The remaining notes are on the crystal's structure and ground state.", "Learned potentials relaxed some other structures of this formula and put them higher, and DFT didn't calculate them, so one may still be lower.", "The ground state's band edges weren't searched for again with spin–orbit coupling, so its gap with that may be too wide.", "Without spin–orbit coupling, a wide gap in r²SCAN of an oxide of Bi is typically within about 10% of the measured edge of absorption."]}, "run_times": {"this_property": ["The learned potential PET-OMat, first guess at the structure, which DFT may not use (56 atoms): 15 s on 4 vCPUs (AMD EPYC).", "The learned potential PET-OMat, screening and relaxations of candidate slabs, 4 runs: from 2.9 min (at most 128 atoms, 1 face) to 8.1 min (at most 200 atoms, 3 faces) on 16 vCPUs, summing to 23 min.", "r²SCAN relaxation in a fixed cell, 6 runs (4 k-points, cell with vacuum): from 2.0 min (112 atoms, 6 steps) to 3.8 min (168 atoms, 6 steps) on 16 vCPUs (AMD EPYC), summing to 17 min.", "r²SCAN single point, 12 runs: from 19 s (56 atoms, 12 k-points) to 2.9 min (168 atoms, 4 k-points, cell with vacuum) on 16 vCPUs (AMD EPYC), summing to 14 min.", "r²SCAN single point with band energies, 4 runs: from 15 s (56 atoms, 9 k-points, bands at 1 k-point) to 6.1 min (168 atoms, 4 k-points, bands at 14 k-points, cell with vacuum) on 16 vCPUs (AMD EPYC), summing to 17 min.", "HSE06 single point with band energies (56 atoms, 9 k-points, bands at 1 k-point): 51 s on 32 vCPUs (AMD EPYC).", "HSE06 single point, 3 runs (112 atoms, cell with vacuum): from 56 min (2 k-points) to 3.6 h (4 k-points) on 32 vCPUs (Intel Xeon), summing to 7.8 h.", "Together these used 267 vCPU-hours.", "These runs were for 3 cuts of its faces together."]}}